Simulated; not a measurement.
{"formula": "Ni8AlGe2", "space_group": "Immm", "property": "electric field gradients and quadrupole couplings", "method": {"name": "r²SCAN", "program": "our DFT code", "known_error": "In our tests on 74 crystals, 83 quadrupole couplings of various elements lay typically 10% from the measured ones, and within 25% four times in five, though small ones can be far off."}, "notes": ["The gradients are for atoms at rest. Vzz is the tensor's principal value of largest size. A coupling is the size of eQVzz/h, for the isotope's tabulated quadrupole moment Q (Stone, IAEA, INDC(NDS)-0833, 2021). A site's number counts its element's sites in the structure's order."], "caution": "Some of these results are doubtful; see the notes after them.", "values": {"sites": {"Ni1": {"Vzz_1e21_V_per_m2": -1.99, "asymmetry": 0.62, "isotope": "61Ni", "quadrupole_coupling_size_MHz": 7.81, "highest_NQR_line_MHz": 4.15}, "Ni2": {"Vzz_1e21_V_per_m2": -2.2, "asymmetry": 0.26, "isotope": "61Ni", "quadrupole_coupling_size_MHz": 8.6, "highest_NQR_line_MHz": 4.35}, "Ni3": {"Vzz_1e21_V_per_m2": 2.18, "asymmetry": 0.21, "isotope": "61Ni", "quadrupole_coupling_size_MHz": 8.53, "highest_NQR_line_MHz": 4.29}, "Al": {"Vzz_1e21_V_per_m2": 0.38, "asymmetry": 0.7, "Vzz_axis": "along a", "isotope": "27Al", "quadrupole_coupling_size_MHz": 1.36, "highest_NQR_line_MHz": 0.377}, "Ge": {"Vzz_1e21_V_per_m2": 1.97, "asymmetry": 0.88, "isotope": "73Ge", "quadrupole_coupling_size_MHz": 9.32, "highest_NQR_line_MHz": 1.45}}}, "structure": {"cell": {"a": 3.662, "b": 6.38, "c": 10.876}, "sites": [["Ni", "4g", 0, 0.2854, 0], ["Ni", "4i", 0, 0, 0.153], ["Ni", "8l", 0, 0.2325, 0.3364], ["Al", "2b", 0, 0.5, 0.5], ["Ge", "4j", 0.5, 0, 0.3208]], "relaxed_in": "r²SCAN", "starting_structure": "a calculated one from the Alexandria database"}, "ground_state": {"method": "r²SCAN", "program": "our DFT code", "energy_above_hull_meV_per_atom": 48, "magnetic_order": "none"}, "notes_on_the_results": {"notes": ["By Löwdin's projections, Al's p orbital along the axis of Vzz holds 0.85 electrons, and the two across it 0.89 each on average. These counts move charge from anions to cations, so they compare only between sites with like neighbours, and to about 0.03 electron. In our tests an imbalance of under 0.2 electron followed the gradient poorly.", "The gradient at Ni1, Ni2 and Ni3 is less sure than the known error says. In our repeats of gradients over 0.3 × 10²¹ V/m² that passed our other checks, our DFT code's and VASP's sizes differed by over a quarter at 17 of 48 sites of Ni and 12 of 44 of Ir, against 4% of all others.", "At Ni1, Ni2, Ni3 and Ge, a coarser mesh of k-points may change the gradient by up to a quarter, or by 0.04 × 10²¹ V/m² where it is small.", "Where the asymmetry is near 1, Vzz's sign and axis say little."]}, "run_times": {"this_property": ["Our DFT code, r²SCAN single point with electric field gradients (11 atoms, 1,500 k-points): 25 s on 16 vCPUs (AMD EPYC).", "Our DFT code, r²SCAN single point with electric field gradients (11 atoms, 800 k-points): 49 s on 4 vCPUs (AMD EPYC).", "Our DFT code, r²SCAN single point (11 atoms, 800 k-points): 68 s on 4 vCPUs (AMD EPYC).", "Together these used 14 vCPU-minutes."]}}